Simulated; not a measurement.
{"material": "A free film of polar orthorhombic (Pca2₁) HfO2 with (011) faces, 8 layers of cations thick, in a 1×2 cell, at its crystal's own lattice, with 3 × (F⁻ added on the polarisation's positive face and O replaced by F on its negative one) in the cell", "series": ["A free film of polar orthorhombic (Pca2₁) HfO2 with (011) faces, 8 layers of cations thick, in a 1×2 cell, at its crystal's own lattice. What changes is what cancels the polarisation's bound charge.", "A free film of polar orthorhombic (Pca2₁) HfO2 with (011) faces, 8 layers of cations thick, in a 1×2 cell, at its crystal's own lattice, with n × (F⁻ added on the polarisation's positive face and O replaced by F on its negative one) in the cell. What changes is the number n.", "A free film of a compound in the phase polar orthorhombic (Pca2₁) with (011) faces, 8 layers of cations thick, in a 1×2 cell, at its crystal's own lattice, with 3 × (F⁻ added on the polarisation's positive face and O replaced by F on its negative one) in the cell. What changes is the compound."], "method": "Plane-wave PAW DFT in VASP 6.6.1, with static nuclei and a 600 eV cutoff, on a neutral periodic film of Hf32O61F6 with 14 Å of vacuum and a dipole correction. It was cut from the crystal's r²SCAN+rVV10 structure (indexed on a cell of 5.225, 5.015 and 5.038 Å at 90.0°, 90.0° and 90.0°), with a face of 5.225 × 14.217 Å at 90.0°. Energies are on a 2×1 k-mesh that is shifted off Γ. Levels are on a 2×1 one with Γ, which can miss a band's edge, and so are HSE06's energies, as differences from r²SCAN+rVV10's. One-shot HSE06 is HSE06's energy and levels on r²SCAN+rVV10's orbitals, without self-consistency. There is no vibrational energy, substrate or electrode. The learned potential PET-MAD, with an electrostatic term of ours, relaxed 1084 arrangements of a face on 1 cut of the crystal, with the inside held, and then 64 whole films. It also relaxed 4 starts made from the forms that like films take at another thickness or strain, in a smaller cell or in a like compound. With steps from PET-MAD, r²SCAN+rVV10 relaxed 5 structures, and this is the lowest that keeps the phase. The others ended +0.03, +0.17, -0.46 and -0.61 eV from it. No larger cell was searched, and no other phase unless this film or a like one fell into it. Its cations were cut only as they can be in the face's smallest cell. Every atom was free, with no symmetry. The other functionals' values are single points on that structure and on its crystal's. By our own marks, a film keeps its phase if at most a twentieth of its middle layers' bonds break, as few are new, and as vectors they lie within 0.35 Å of the crystal's on average. A bond that moves by over 1.2 Å counts as broken.", "known_errors": ["We have no measured energy for this sort of ending.", "The crystals' ionisation energies in HSE06, one-shot or self-consistent, against 9 from photoemission on oxides and GaN: 7% off on average (our mark is 10%), and 3 are too large in size; the changes between them are 71% off (mark 50%), and 24 of 27 go the right way. This missed our marks.", "A search with twice the effort, from another seed, found a lower form, by over 0.02 J/m², in 3 of 34 films with an ending or moved ions that keep their phase. The largest gain was 0.09 J/m², or 8% of their mean surface energy.", "The records give the forms so found, but a film with no such start may have missed as much.", "In PBEsol, Quantum ESPRESSO's energies for each area differ from VASP's by 1.1% on average, in 82 of our bare films.", "On average over the 348 of our bare HfO2 films that had both, one-shot HSE06 differs from self-consistent HSE06 by 0.3% in the energy for each area, +0.05 eV (+0.6%) in the ionisation energy and +0.13 eV (+2.5%) in the gap.", "Another code, our DFT code, with its own PAW files, puts the polar, antipolar and tetragonal crystals' r²SCAN+rVV10 energies over the monoclinic's within 2.1 meV per cation of VASP's, and within 3.5%."], "doubts": ["Some of these results are doubtful; see the notes after them."], "thickness_at_the_crystal's_density_nm": 1.42, "r²SCAN+rVV10_phase": "Of the 162 bonds that its middle has as cut, it has broken 1, and it has made 2 new. As vectors they lie 0.20 Å from the crystal's. The coordination there is 6.8. So it keeps its phase. It is only metastable, as another film that was found lies 0.61 eV a cell (19 meV per cation) lower in r²SCAN+rVV10, at the same lattice. Of the 162 bonds that that one's middle has as cut, it has broken 9, and it has made 5 new. As vectors they lie 0.27 Å from the crystal's. The coordination there is 6.8. So it has left its phase, as it was cut. Of the compound's crystals that we calculated, each turned and strained to fit, the nearest to its middle is antipolar orthorhombic (Pbca), with the atoms a root-mean-square 0.30 Å off, and the next is polar orthorhombic (Pca2₁), at 0.36 Å. That is no close fit.", "energies": {"about": "The film's energy over that of its crystal and the gases, for the area of its two faces, so it's their mean. The cell takes up 6 HF and gives off 3 H2O, as free molecules at 0 K.", "excess_energy_J_per_m2": {"r²SCAN+rVV10": 1.014, "r²SCAN": 0.789, "PBEsol": 0.741, "LDA": 0.881, "one-shot HSE06": 0.716, "spread_as_percent_of_the_main_value": 29}, "the_compound's_usual_phase": "monoclinic (P2₁/c)", "the_film's_energy_over_that_phase's_crystal_and_the_gases_meV_per_cation": {"r²SCAN+rVV10": 338.5, "r²SCAN": 290.4, "PBEsol": 274.7, "LDA": 303.8, "one-shot HSE06": 279.3}, "its_own_crystal's_part_of_that_meV_per_cation": {"r²SCAN+rVV10": 44.8, "r²SCAN": 61.7, "PBEsol": 60.0, "LDA": 48.6, "one-shot HSE06": 71.9}, "energy_of_the_change_from_the_bare_film_eV": {"for": "each pair of charges", "r²SCAN+rVV10": -3.53, "r²SCAN": -3.396, "PBEsol": -3.129, "LDA": -3.396, "one-shot HSE06": -3.137, "methods_agree_on_the_sign": "yes"}}, "r²SCAN+rVV10_stress": {"about": "The film's stress beyond its crystal's, as the mean of its two faces. It's positive where a face would shrink, and x is along the cell's first axis.", "excess_stress_N_per_m": {"xx": -1.06, "yy": 3.67, "xy": -0.37}}, "r²SCAN+rVV10_polarisation": {"the_crystal's_bound_charge_by_formal_charges": "1.82 e on each face of the cell (39 μC/cm²), positive on the bottom", "opposite_charge_of_the_moved_ions_e": 3, "cations'_mean_shift_against_the_anions_along_x_y_and_the_normal_A": {"in_the_crystal": [0.0, 0.204, -0.203], "in_the_film's_middle": [0.001, 0.262, -0.294]}, "about_that_shift": "The film's is the crystal's, plus the mean change in each middle cation's offset from the centre of the 8 anions that are its nearest in the unstrained crystal.", "that_shift_in_the_middle_along_the_crystal's_as_percent_of_it": 137}, "levels_eV": {"the_top's_vacuum_over_the_bottom's": {"r²SCAN+rVV10": -0.61, "r²SCAN": -0.61, "PBEsol": -0.54, "LDA": -0.53}, "about_the_edges": "Against the vacuum beside each face. The film's own edges are its last filled and first empty levels, wherever in the film they lie. The crystal's edges are those of the bulk, placed by the mean potential at the middle layers' cations, so they leave out surface states and confinement.", "the_film's_own_edges": {"r²SCAN+rVV10": {"top": {"ionisation_energy": 6.78, "electron_affinity": 2.58}, "bottom": {"ionisation_energy": 7.4, "electron_affinity": 3.2}, "gap": 4.21}, "one-shot HSE06": {"top": {"ionisation_energy": 7.5, "electron_affinity": 2.19}, "bottom": {"ionisation_energy": 8.12, "electron_affinity": 2.8}, "gap": 5.32}}, "the_crystal's_edges": {"r²SCAN+rVV10": {"top": {"ionisation_energy": 7.03, "electron_affinity": 2.02}, "bottom": {"ionisation_energy": 7.65, "electron_affinity": 2.64}, "gap": 5.01}, "one-shot HSE06": {"top": {"ionisation_energy": 7.78, "electron_affinity": 1.51}, "bottom": {"ionisation_energy": 8.4, "electron_affinity": 2.13}, "gap": 6.27}}, "change_in_the_crystal's_ionisation_energy_from_the_bare_film_as_the_faces'_mean": {"r²SCAN+rVV10": 0.99, "one-shot HSE06": 0.98, "methods_agree_on_the_sign": "yes"}}, "r²SCAN+rVV10_structure": {"about": "Coordinations are Hoppe's effective ones, with their weighted bond lengths. An anion's charge is Bader's, with its hydrogens'. A face's anions are those down to 1.2 Å under its outer layer of cations.", "space_group_within_0.05_A": "P1", "its_cut_leaves_two_like_faces": false, "the_crystal": {"coordination": 6.8, "bond_A": 2.131, "bader_charge_e": 2.66, "anions": ["8 O on 3 cations at 2.10 Å, -1.32 e", "8 O on 4 cations at 2.17 Å, -1.34 e"]}, "layers_of_cations_from_the_top": {"coordination": [5.3, 6.5, 6.6, 6.8, 6.9, 6.8, 6.8, 5.6], "bond_A": [2.049, 2.123, 2.13, 2.136, 2.14, 2.136, 2.138, 2.071], "bader_charge_e": [2.63, 2.66, 2.65, 2.66, 2.66, 2.66, 2.66, 2.63]}, "spacings_between_them_A": [1.67, 1.809, 1.774, 1.763, 1.703, 1.882, 1.442], "their_changes_from_the_crystal's_percent": [-6.0, 1.8, -0.2, -0.8, -4.1, 5.9, -18.9], "each_face's_anions_and_any_foreign_ones_inside": {"top": ["1 F on 1 cation at 1.91 Å, -0.70 e", "2 F on 2 cations at 2.18 Å, -0.77 e", "1 O on 2 cations at 2.01 Å, -1.31 e", "6 O on 3 cations at 2.10 Å, -1.30 e"], "bottom": ["1 F on 1 cation at 1.91 Å, -0.70 e", "2 F on 2 cations at 2.17 Å, -0.77 e", "1 O on 2 cations at 2.00 Å, -1.27 e", "6 O on 3 cations at 2.10 Å, -1.28 e"]}, "cell_A": [[5.225, 0.0, 0.0], [0.0, 14.217, 0.0], [0.0, 0.0, 30.2]], "fractional_positions": {"F": "0.5371 0.6167 0.7675; 0.3909 0.4739 0.7201; 0.8579 0.4355 0.7073; 0.3839 0.4326 0.2872; 0.9356 0.3731 0.2665; 0.0631 0.9833 0.2325", "O": "0.5202 0.9868 0.7241; 0.2560 0.7566 0.7101; 0.2793 0.2430 0.7076; 0.7293 0.7404 0.6983; 0.7488 0.2244 0.6980; 0.1259 0.6083 0.6693; 0.1325 0.0981 0.6660; 0.6368 0.5732 0.6521; 0.2142 0.8870 0.6512; 0.2289 0.3753 0.6502; 0.6400 0.0714 0.6424; 0.7351 0.8742 0.6413; 0.7372 0.3554 0.6384; 0.3720 0.7394 0.6128; 0.3739 0.2321 0.6091; 0.2600 0.5068 0.5937; 0.8659 0.7021 0.5936; 0.8827 0.1917 0.5900; 0.2670 0.0085 0.5859; 0.7588 0.4865 0.5827; 0.7600 0.9850 0.5724; 0.1227 0.8600 0.5513; 0.1215 0.3611 0.5512; 0.2367 0.6342 0.5349; 0.6272 0.3195 0.5328; 0.6216 0.8158 0.5318; 0.2517 0.1363 0.5289; 0.7383 0.6126 0.5248; 0.7452 0.1141 0.5169; 0.3778 0.4852 0.4965; 0.4003 0.9791 0.4951; 0.8708 0.4511 0.4747; 0.2655 0.7578 0.4734; 0.2486 0.2636 0.4731; 0.8964 0.9249 0.4716; 0.7558 0.7332 0.4634; 0.7620 0.2411 0.4615; 0.0970 0.0873 0.4481; 0.1246 0.6099 0.4376; 0.6103 0.0406 0.4173; 0.2545 0.3930 0.4167; 0.6100 0.5679 0.4155; 0.2515 0.8786 0.4107; 0.7380 0.3672 0.4050; 0.7500 0.8535 0.4000; 0.3933 0.1999 0.3985; 0.8998 0.1600 0.3669; 0.8670 0.6787 0.3641; 0.3151 0.7329 0.3627; 0.2358 0.5164 0.3549; 0.2543 0.0092 0.3531; 0.1090 0.3224 0.3465; 0.7531 0.4868 0.3432; 0.7454 0.9829 0.3397; 0.5970 0.2704 0.3231; 0.6641 0.7912 0.3060; 0.1607 0.8677 0.3045; 0.2396 0.1407 0.2969; 0.2627 0.6257 0.2887; 0.7558 0.1178 0.2854; 0.7895 0.6127 0.2847", "Hf": "0.4609 0.6312 0.7060; 0.4778 0.1154 0.6967; 0.5011 0.8601 0.6955; 0.5235 0.3488 0.6948; 0.0183 0.7479 0.6512; 0.0288 0.2419 0.6485; 0.9647 0.4901 0.6426; 0.9705 0.9936 0.6294; 0.4588 0.3729 0.5863; 0.5308 0.6189 0.5856; 0.4631 0.8739 0.5837; 0.5383 0.1190 0.5766; 0.0320 0.5020 0.5303; 0.9655 0.7425 0.5251; 0.9712 0.2418 0.5222; 0.0431 0.0046 0.5197; 0.4698 0.6225 0.4717; 0.5331 0.3689 0.4661; 0.4652 0.1277 0.4634; 0.5379 0.8676 0.4626; 0.0352 0.7511 0.4152; 0.0389 0.2568 0.4108; 0.9558 0.4985 0.4077; 0.9659 0.9907 0.4045; 0.4637 0.3819 0.3554; 0.4708 0.8742 0.3481; 0.5290 0.1198 0.3465; 0.5349 0.6193 0.3388; 0.0129 0.7348 0.3067; 0.9500 0.2381 0.3013; 0.0349 0.5060 0.2963; 0.0302 0.0167 0.2936"}}, "notes_on_the_results": {"doubts": ["By formal charges, the crystal's polarisation and any moved ions leave over 11 μC/cm² on each face. So its energy and stress include those of the field and the changed polarisation throughout it, and aren't its faces' own.", "The bare film that its change counts from is only metastable, 0.36 J/m² over one that has left the phase, in r²SCAN+rVV10.", "No barrier towards the lower film was calculated, so this one may only rest on a shoulder on the way there."]}, "run_times": ["a crystal's r²SCAN+rVV10 relaxation in VASP, with steps from PET-MAD, 6 runs (12 atoms): 264 to 519 s each on 8 vCPUs (AMD EPYC).", "a search of the faces with the learned potential PET-MAD, 5 runs (48 to 99 atoms): 299 to 1,172 s each on 16 vCPUs (AMD EPYC, Intel Xeon).", "a film's r²SCAN+rVV10 relaxation in VASP, with steps from PET-MAD, 6 runs (99 atoms): 756 to 2,271 s each on 32 vCPUs (AMD EPYC, Intel Xeon).", "relaxations with the learned potential PET-MAD, 4 runs (48 to 99 atoms): 75 to 161 s each on 8 vCPUs (AMD EPYC, Intel Xeon).", "a film's single points in VASP, in r²SCAN+rVV10, r²SCAN, PBEsol and the LDA, with Bader's charges by critic2 (99 atoms): 3,521 s on 32 vCPUs (Intel Xeon).", "a film's one-shot HSE06 single point in VASP, after one in r²SCAN+rVV10 (99 atoms): 1,354 s on 32 vCPUs (Intel Xeon).", "a crystal's single points in VASP, in r²SCAN+rVV10, r²SCAN, PBEsol and the LDA, with Bader's charges by critic2, 2 runs (12 to 24 atoms): 176 to 388 s each on 16 vCPUs (AMD EPYC).", "a crystal's one-shot HSE06 single point in VASP, after one in r²SCAN+rVV10 (24 atoms): 172 s on 16 vCPUs (AMD EPYC).", "a crystal's single points in VASP, in r²SCAN+rVV10, r²SCAN, PBEsol and the LDA, with Bader's charges by critic2, 2 runs (12 atoms): 138 to 257 s each on 8 vCPUs (AMD EPYC, Intel Xeon).", "a crystal's one-shot HSE06 single point in VASP, after one in r²SCAN+rVV10, 3 runs (12 atoms): 124 to 135 s each on 8 vCPUs (AMD EPYC, Intel Xeon).", "a crystal's r²SCAN+rVV10 relaxation in VASP, with steps from PET-MAD, 3 runs (12 to 24 atoms): 415 to 482 s each on 16 vCPUs (AMD EPYC).", "a film's r²SCAN+rVV10 relaxation in VASP, with steps from PET-MAD, 7 runs (48 atoms): 520 to 2,194 s each on 16 vCPUs (AMD EPYC, Intel Xeon).", "a film's single points in VASP, in r²SCAN+rVV10, r²SCAN, PBEsol and the LDA, with Bader's charges by critic2 (48 atoms): 600 s on 16 vCPUs (Intel Xeon).", "a film's one-shot HSE06 single point in VASP, after one in r²SCAN+rVV10 (48 atoms): 608 s on 16 vCPUs (Intel Xeon).", "a film's HSE06 single point in VASP, after one in r²SCAN+rVV10 (48 atoms): 4,595 s on 32 vCPUs (AMD EPYC).", "a crystal's HSE06 single point in VASP, after one in r²SCAN+rVV10 (12 atoms): 711 s on 32 vCPUs (AMD EPYC).", "a molecule's r²SCAN+rVV10 relaxation in VASP, and its single points in the other functionals, 2 runs (2 to 3 atoms): 457 to 496 s each on 16 vCPUs (AMD EPYC)."]}